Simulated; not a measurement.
{"formula": "Na2Ca2OsO6", "space_group": "C2/m", "property": "band gap", "method": {"name": "HSE06, without phonons or spin–orbit coupling", "program": "dft", "known_error": "In our one test on a magnet of a 4d or 5d metal HSE06's gap was about 2 eV wider than the measured one, and in 44 magnetic insulators of 3d metals it missed by 0.7 eV on average."}, "notes": ["Whether the gap is direct is judged in the zone of the magnetic cell, which is twice as large as the crystal's primitive cell and folds its bands.", "Spin–orbit coupling, which is left out, may change this gap.", "The remaining notes are on the crystal's structure and ground state.", "The magnetic orders were compared without spin–orbit coupling, which is strong on Os, and can change which is lowest.", "r²SCAN can choose the wrong magnetic order, or give one to a crystal that really has none."], "caution": "Some of these results are doubtful; see the notes after them.", "structure": {"cell": {"a": 5.793, "b": 9.636, "c": 5.805, "beta": 107.91}, "sites": [["Na", "4g", 0, 0.1546, 0], ["Ca", "4h", 0, 0.3384, 0.5], ["Os", "2c", 0, 0, 0.5], ["O", "4i", 0.2193, 0, 0.2978], ["O", "8j", 0.1959, 0.144, 0.6959]], "relaxed_in": "r²SCAN", "starting_structure": "a calculated one from the Alexandria database"}, "values": {"band_gap_eV": 1.59, "gap_type": "indirect", "least_direct_gap_eV": 1.63, "band_gap_with_spin_orbit_eV": null}, "ground_state": {"method": "r²SCAN", "program": "dft", "energy_above_hull_meV_per_atom": 60, "band_gap_eV": 0.38, "band_gap_with_spin_orbit_eV": 0.33, "magnetic_order": "antiferromagnetic"}, "notes_on_the_results": {"notes": ["HSE06 can hold up moments and open a false gap in a compound of a 4d or 5d metal that is really a metal, as many ruthenates and molybdates are.", "HSE06 with spin–orbit coupling isn't set up here for magnets. The change that the coupling makes in r²SCAN would leave a gap of 1.54 eV, but what it does to this partly filled shell there needn't hold in HSE06."]}, "run_times": {"this_property": ["HSE06 single point with band energies (22 atoms, 30 k-points, bands at 8 k-points, spin-polarised): 2.6 min on 16 vCPUs (Intel Xeon)."]}}